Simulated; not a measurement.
{"formula": "Rb2OsCl4F2", "space_group": "I4/mmm", "property": "Mössbauer parameters", "of": {"nucleus": "189Os"}, "method": {"name": "r²SCAN+rVV10", "program": "dft", "known_error": "These runs use the DFT code's usual PAW data, as the ground state did."}, "notes": ["The parameters are for atoms at rest. Velocities are for the γ ray of 36.2 keV. The coupling is eQVzz, for the ground level's tabulated quadrupole moment Q of +860 mb (Stone, IAEA, INDC(NDS)-0833, 2021).", "The hyperfine field rests on the calculated magnetic order, leaves out its orbital and dipolar parts, which can be as large, and isn't given as a value. It has hardly been tested at this nucleus, and may be several times off.", "The isomer shift is against a source of ¹⁸⁹Ir, from the density at the nucleus by a straight line that is fitted to the measured shifts of 5 sites. So few sites, none of them in an alloy, make the known error itself unsure, and three of them are complex ions, which we calculated in salts of our own choice. We haven't compared this nucleus's calculated couplings with measured ones.", "Spin–orbit coupling is left out, which can move the gradients at and beside Os. In our tests it moved some heavy elements' by next to nothing, and Bi's in Bi₂Se₃ by over half.", "The gradients are those of the magnetic state, whose order, uneven filling of the orbitals or slight distortion can give a site a gradient or an asymmetry that the structure's symmetry forbids.", "The gradient at Os depends on how its open d shell is filled, which spin–orbit coupling, left out here, can change. In our tests on four salts of Fe with nearly degenerate d orbitals, the splittings were mostly 1.6 to 3 times too large.", "The remaining notes are on the crystal's structure and ground state.", "Without a U, the gap in r²SCAN+rVV10 of a compound with moments on an open d shell can be several times too narrow.", "With spin–orbit coupling a gap in r²SCAN+rVV10 is usually too narrow, so it needn't be nearer the real one than the gap without.", "The magnetic orders were compared without spin–orbit coupling, which is strong on Os, and can change which is lowest.", "r²SCAN+rVV10 can choose the wrong magnetic order, or give one to a crystal that really has none."], "caution": "The crystal's structure or ground state is in some doubt; see the notes after the results.", "structure": {"cell": {"a": 6.951, "c": 9.116}, "sites": [["Rb", "4d", 0, 0.5, 0.25], ["Os", "2a", 0, 0, 0], ["Cl", "8h", 0.2396, 0.2396, 0], ["F", "4e", 0, 0, 0.2094]], "relaxed_in": "r²SCAN+rVV10", "starting_structure": "a calculated one, made by putting other elements into a structure from the Materials Project or the Crystallography Open Database and relaxing it with the learned potential PET-OMat"}, "values": {"sites": {"Os": {"isomer_shift_mm_per_s": 0.94, "quadrupole_coupling_mm_per_s": 16.51, "Vzz_1e21_V_per_m2": 23.2, "asymmetry": 0, "Vzz_axis": "along c (towards a neighbouring F)", "contact_hyperfine_field_T": null}}}, "ground_state": {"method": "r²SCAN+rVV10", "program": "dft", "energy_above_hull_meV_per_atom": 7, "magnetic_order": "antiferromagnetic"}, "notes_on_the_results": {"notes": ["At Os the calculation gives a contact hyperfine field of size 79.3 T.", "By Löwdin's projections in the DFT code, Os's d orbitals hold 6.11 electrons, and dxy + dx²−y² − (dxz + dyz)/2 − dz² is +0.88, with z along the axis of Vzz. These counts move charge from anions to cations, so they compare only between sites with like neighbours, and to about 0.03 electron. A positive imbalance makes Vzz more positive, but uneven p orbitals, which aren't counted, often outweigh it.", "The remaining notes are on the crystal's structure and ground state.", "By the formula's charges, its Os has four 5d electrons, and in an octahedron spin–orbit coupling usually leaves such an ion with no moment (J = 0). So the real crystal may well have no moments on Os, and no order of them. In our tests K₂OsBr₆ and Ba₂YIrO₆ kept their moments even with the coupling, though both are really non-magnetic (Warzanowski et al., doi:10.1103/PhysRevB.108.125120, 2023; and Hammerath et al., arXiv:1707.06027, 2017)."]}, "run_times": {"this_property": ["r²SCAN+rVV10 single point with electric field gradients (18 atoms, 96 k-points, spin-polarised): 56 s on 4 vCPUs (Intel Xeon).", "r²SCAN+rVV10 single point (18 atoms, 96 k-points, spin-polarised): 31 s on 16 vCPUs (AMD EPYC).", "Together these used 12 vCPU-minutes."]}}